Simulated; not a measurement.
{"series": "Protons in whole cells of amorphous In–Ga–Zn oxides in which Zn is 1/5 of the cations", "what_changes": "how much of the rest is Ga, in place of In, and the rate of cooling where the members' names differ in it", "about": "These values are gathered from the members' own records, and the series may have further members that aren't given here. A pair of members is compared in the methods that have both. The methods disagree on it if two put it in opposite orders, each by more than any stated margin, and it's otherwise too close to tell if one is within that margin. Signs are counted likewise. A percentage is null where the mean size is within the margin. Agreement between methods doesn't show that they're right.", "quantities": [{"quantity": "the mean over cells of the level (+1/−1) between a cell's lowest forms, with H⁻ alone at −1, from the conduction edge, in eV", "methods_and_checks": ["Plane-wave PAW DFT, in periodic amorphous cells of about 72 metal atoms that a learned potential quenched and r²SCAN relaxed. r²SCAN found the structures, and the hybrids are single points there. DD-PBE0 has 1/ε∞ of exact exchange, and HISS is a double range-separated hybrid. \"HSE06, relaxed\" is no single point, but has each structure converged again in HSE06. The hybrids ran only at each cell's weightiest sites and saddles, of which there are mostly 10 to 25. The film wasn't annealed about the proton. At −1, H may be H⁻ on metal, or a hydroxyl beside two electrons that metals trap, which in In–Ga–Zn oxides is usually the lower. The methods share their cells, so they can agree on a difference that is only the cells' scatter, and the margin is only about one standard error of a difference. A formation energy has the Fermi level at the same method's conduction edge, with the atoms at rest, counts O from ½O₂ and H from ½H₂, and has Kumagai and Oba's correction for a charge's images, as the mean over the cell's converged structures at that charge. The level is the Fermi level at which the lowest forms that were found at the two charges tie, wherever they lie in the cell. It's counted from that edge, so one in the gap is negative. We found no measured thermodynamic level or formation energy of this defect in an amorphous film, so those and their trends with composition are unchecked. r²SCAN and HSE06 make H a shallow donor in crystalline ZnO, In₂O₃ and β-Ga₂O₃, as H or muonium is observed to be, while DD-PBE0 and HISS put its (+1/−1) level 0.3 eV under β-Ga₂O₃'s conduction edge. In dense amorphous InGaZnO₄ each method makes the lowest H⁺ stabler than the lowest H⁻ up to the conduction edge, in all eight cells, and in HSE06 no neutral atom was stable at any of 58 sites, as measured carriers and muons imply. A hydroxyl beside two trapped electrons, which was searched after that check, is stabler than the cell's lowest H⁺ at the edge in one of them in DD-PBE0 and HISS, and in none in r²SCAN or HSE06. With no bar set, H⁻'s filled level there (at the 50 or so sites where it stood out from the valence band) was on average 27% shallower in HSE06 than a measured state that grows with H but may be OH's, and 3 to 6% deeper in HISS and DD-PBE0. Five of hydrogen's harmonic wavenumbers in crystalline ZnO and In₂O₃ were 5.3% from measured ones in r²SCAN (root mean square, with the stretches' anharmonicity taken out), which just misses our bar of 5%. HSE06's gap of amorphous InGaZnO₄ is 21% under measured ones, and DD-PBE0's and HISS's are 8 to 9% over."], "members": [{"member": "In:Ga:Zn = 3:1:1, cooled at 10 K/ps", "note": "8 cells have it, and the standard error is about 0.04.", "r²SCAN": 1.3, "HSE06": 1.15, "DD-PBE0": 0.81, "HISS": 0.78, "HSE06, relaxed": 1.11}, {"member": "In:Ga:Zn = 2:2:1, cooled at 10 K/ps", "note": "8 cells have it, and the standard error is about 0.04.", "r²SCAN": 0.98, "HSE06": 0.83, "DD-PBE0": 0.42, "HISS": 0.48, "HSE06, relaxed": 0.79}], "agreement": {"margin": 0.06, "all methods": {"on_each_member's_sign": {"agree": 2, "disagree": 0}, "on_each_pair's_order": {"agree": 1, "disagree": 0}}, "HSE06 against r²SCAN": {"on_each_member's_sign": {"agree": 2, "disagree": 0}, "on_each_pair's_order": {"agree": 1, "disagree": 0}, "mean_difference": -0.15, "mean_absolute_difference_as_percent_of_the_mean_size": 13.2, "mean_absolute_difference_in_changes_between_members_as_percent_of_their_mean_size": 0.0}, "DD-PBE0 against r²SCAN": {"on_each_member's_sign": {"agree": 2, "disagree": 0}, "on_each_pair's_order": {"agree": 1, "disagree": 0}, "mean_difference": -0.525, "mean_absolute_difference_as_percent_of_the_mean_size": 46.1, "mean_absolute_difference_in_changes_between_members_as_percent_of_their_mean_size": 21.9}, "HISS against r²SCAN": {"on_each_member's_sign": {"agree": 2, "disagree": 0}, "on_each_pair's_order": {"agree": 1, "disagree": 0}, "mean_difference": -0.51, "mean_absolute_difference_as_percent_of_the_mean_size": 44.7, "mean_absolute_difference_in_changes_between_members_as_percent_of_their_mean_size": 6.3}, "HSE06, relaxed against r²SCAN": {"on_each_member's_sign": {"agree": 2, "disagree": 0}, "on_each_pair's_order": {"agree": 1, "disagree": 0}, "mean_difference": -0.19, "mean_absolute_difference_as_percent_of_the_mean_size": 16.7, "mean_absolute_difference_in_changes_between_members_as_percent_of_their_mean_size": 0.0}}}, {"quantity": "the mean over cells of the level (+1/−1) between a cell's lowest forms, with the lower of H⁻ and a hydroxyl beside two trapped electrons, from the conduction edge, in eV", "methods_and_checks": ["Plane-wave PAW DFT, in periodic amorphous cells of about 72 metal atoms that a learned potential quenched and r²SCAN relaxed. r²SCAN found the structures, and the hybrids are single points there. DD-PBE0 has 1/ε∞ of exact exchange, and HISS is a double range-separated hybrid. \"HSE06, relaxed\" is no single point, but has each structure converged again in HSE06. The hybrids ran only at each cell's weightiest sites and saddles, of which there are mostly 10 to 25. The film wasn't annealed about the proton. At −1, H may be H⁻ on metal, or a hydroxyl beside two electrons that metals trap, which in In–Ga–Zn oxides is usually the lower. The methods share their cells, so they can agree on a difference that is only the cells' scatter, and the margin is only about one standard error of a difference. A formation energy has the Fermi level at the same method's conduction edge, with the atoms at rest, counts O from ½O₂ and H from ½H₂, and has Kumagai and Oba's correction for a charge's images, as the mean over the cell's converged structures at that charge. The level is the Fermi level at which the lowest forms that were found at the two charges tie, wherever they lie in the cell. It's counted from that edge, so one in the gap is negative. At −1, H was also searched throughout the cell as a hydroxyl beside two electrons that metals trap, mostly by drawing two metals together as the O between them made way. That search was at (¼, ¼, ¼), and passed over any form whose undoing left the glass itself lower. Each such form has its own correction for images. It had no hops, so how fast it arises is unknown. We found no measured thermodynamic level or formation energy of this defect in an amorphous film, so those and their trends with composition are unchecked. r²SCAN and HSE06 make H a shallow donor in crystalline ZnO, In₂O₃ and β-Ga₂O₃, as H or muonium is observed to be, while DD-PBE0 and HISS put its (+1/−1) level 0.3 eV under β-Ga₂O₃'s conduction edge. In dense amorphous InGaZnO₄ each method makes the lowest H⁺ stabler than the lowest H⁻ up to the conduction edge, in all eight cells, and in HSE06 no neutral atom was stable at any of 58 sites, as measured carriers and muons imply. A hydroxyl beside two trapped electrons, which was searched after that check, is stabler than the cell's lowest H⁺ at the edge in one of them in DD-PBE0 and HISS, and in none in r²SCAN or HSE06. With no bar set, H⁻'s filled level there (at the 50 or so sites where it stood out from the valence band) was on average 27% shallower in HSE06 than a measured state that grows with H but may be OH's, and 3 to 6% deeper in HISS and DD-PBE0. Five of hydrogen's harmonic wavenumbers in crystalline ZnO and In₂O₃ were 5.3% from measured ones in r²SCAN (root mean square, with the stretches' anharmonicity taken out), which just misses our bar of 5%. HSE06's gap of amorphous InGaZnO₄ is 21% under measured ones, and DD-PBE0's and HISS's are 8 to 9% over."], "members": [{"member": "In:Ga:Zn = 3:1:1, cooled at 10 K/ps", "note": "8 cells have it, and the standard error is about 0.05. In 6 of those cells it rests on a trap that is shallow in r²SCAN, and half or more of such forms ionised in a larger cell.", "r²SCAN": 0.92, "HSE06": 0.74, "DD-PBE0": 0.42, "HISS": 0.46, "HSE06, relaxed": 0.69}, {"member": "In:Ga:Zn = 2:2:1, cooled at 10 K/ps", "note": "8 cells have it, and the standard error is about 0.08. In 2 of those cells it rests on a trap that is shallow in r²SCAN, and half or more of such forms ionised in a larger cell.", "r²SCAN": 0.7, "HSE06": 0.54, "DD-PBE0": 0.15, "HISS": 0.25, "HSE06, relaxed": 0.48}], "agreement": {"margin": 0.11, "all methods": {"on_each_member's_sign": {"agree": 2, "disagree": 0}, "on_each_pair's_order": {"agree": 1, "disagree": 0}}, "HSE06 against r²SCAN": {"on_each_member's_sign": {"agree": 2, "disagree": 0}, "on_each_pair's_order": {"agree": 1, "disagree": 0}, "mean_difference": -0.17, "mean_absolute_difference_as_percent_of_the_mean_size": 21.0, "mean_absolute_difference_in_changes_between_members_as_percent_of_their_mean_size": 9.1}, "DD-PBE0 against r²SCAN": {"on_each_member's_sign": {"agree": 2, "disagree": 0}, "on_each_pair's_order": {"agree": 1, "disagree": 0}, "mean_difference": -0.525, "mean_absolute_difference_as_percent_of_the_mean_size": 64.8, "mean_absolute_difference_in_changes_between_members_as_percent_of_their_mean_size": 22.7}, "HISS against r²SCAN": {"on_each_member's_sign": {"agree": 2, "disagree": 0}, "on_each_pair's_order": {"agree": 1, "disagree": 0}, "mean_difference": -0.455, "mean_absolute_difference_as_percent_of_the_mean_size": 56.2, "mean_absolute_difference_in_changes_between_members_as_percent_of_their_mean_size": 4.5}, "HSE06, relaxed against r²SCAN": {"on_each_member's_sign": {"agree": 2, "disagree": 0}, "on_each_pair's_order": {"agree": 1, "disagree": 0}, "mean_difference": -0.225, "mean_absolute_difference_as_percent_of_the_mean_size": 27.8, "mean_absolute_difference_in_changes_between_members_as_percent_of_their_mean_size": 4.5}}}, {"quantity": "the mean over cells of a cell's lowest formation energy at charge +1, with the Fermi level at the conduction edge, in eV", "methods_and_checks": ["Plane-wave PAW DFT, in periodic amorphous cells of about 72 metal atoms that a learned potential quenched and r²SCAN relaxed. r²SCAN found the structures, and the hybrids are single points there. DD-PBE0 has 1/ε∞ of exact exchange, and HISS is a double range-separated hybrid. \"HSE06, relaxed\" is no single point, but has each structure converged again in HSE06. The hybrids ran only at each cell's weightiest sites and saddles, of which there are mostly 10 to 25. The film wasn't annealed about the proton. At −1, H may be H⁻ on metal, or a hydroxyl beside two electrons that metals trap, which in In–Ga–Zn oxides is usually the lower. The methods share their cells, so they can agree on a difference that is only the cells' scatter, and the margin is only about one standard error of a difference. A formation energy has the Fermi level at the same method's conduction edge, with the atoms at rest, counts O from ½O₂ and H from ½H₂, and has Kumagai and Oba's correction for a charge's images, as the mean over the cell's converged structures at that charge. The level is the Fermi level at which the lowest forms that were found at the two charges tie, wherever they lie in the cell. It's counted from that edge, so one in the gap is negative. We found no measured thermodynamic level or formation energy of this defect in an amorphous film, so those and their trends with composition are unchecked. r²SCAN and HSE06 make H a shallow donor in crystalline ZnO, In₂O₃ and β-Ga₂O₃, as H or muonium is observed to be, while DD-PBE0 and HISS put its (+1/−1) level 0.3 eV under β-Ga₂O₃'s conduction edge. In dense amorphous InGaZnO₄ each method makes the lowest H⁺ stabler than the lowest H⁻ up to the conduction edge, in all eight cells, and in HSE06 no neutral atom was stable at any of 58 sites, as measured carriers and muons imply. A hydroxyl beside two trapped electrons, which was searched after that check, is stabler than the cell's lowest H⁺ at the edge in one of them in DD-PBE0 and HISS, and in none in r²SCAN or HSE06. With no bar set, H⁻'s filled level there (at the 50 or so sites where it stood out from the valence band) was on average 27% shallower in HSE06 than a measured state that grows with H but may be OH's, and 3 to 6% deeper in HISS and DD-PBE0. Five of hydrogen's harmonic wavenumbers in crystalline ZnO and In₂O₃ were 5.3% from measured ones in r²SCAN (root mean square, with the stretches' anharmonicity taken out), which just misses our bar of 5%. HSE06's gap of amorphous InGaZnO₄ is 21% under measured ones, and DD-PBE0's and HISS's are 8 to 9% over."], "members": [{"member": "In:Ga:Zn = 3:1:1, cooled at 10 K/ps", "note": "8 cells have it, and the standard error is about 0.05.", "r²SCAN": -1.48, "HSE06": -1.34, "DD-PBE0": -1.0, "HISS": -1.03, "HSE06, relaxed": -1.3}, {"member": "In:Ga:Zn = 2:2:1, cooled at 10 K/ps", "note": "8 cells have it, and the standard error is about 0.06.", "r²SCAN": -1.25, "HSE06": -1.08, "DD-PBE0": -0.69, "HISS": -0.79, "HSE06, relaxed": -1.04}], "agreement": {"margin": 0.08, "all methods": {"on_each_member's_sign": {"agree": 2, "disagree": 0}, "on_each_pair's_order": {"agree": 1, "disagree": 0}}, "HSE06 against r²SCAN": {"on_each_member's_sign": {"agree": 2, "disagree": 0}, "on_each_pair's_order": {"agree": 1, "disagree": 0}, "mean_difference": 0.155, "mean_absolute_difference_as_percent_of_the_mean_size": 11.4, "mean_absolute_difference_in_changes_between_members_as_percent_of_their_mean_size": 13.0}, "DD-PBE0 against r²SCAN": {"on_each_member's_sign": {"agree": 2, "disagree": 0}, "on_each_pair's_order": {"agree": 1, "disagree": 0}, "mean_difference": 0.52, "mean_absolute_difference_as_percent_of_the_mean_size": 38.1, "mean_absolute_difference_in_changes_between_members_as_percent_of_their_mean_size": 34.8}, "HISS against r²SCAN": {"on_each_member's_sign": {"agree": 2, "disagree": 0}, "on_each_pair's_order": {"agree": 1, "disagree": 0}, "mean_difference": 0.455, "mean_absolute_difference_as_percent_of_the_mean_size": 33.3, "mean_absolute_difference_in_changes_between_members_as_percent_of_their_mean_size": 4.3}, "HSE06, relaxed against r²SCAN": {"on_each_member's_sign": {"agree": 2, "disagree": 0}, "on_each_pair's_order": {"agree": 1, "disagree": 0}, "mean_difference": 0.195, "mean_absolute_difference_as_percent_of_the_mean_size": 14.3, "mean_absolute_difference_in_changes_between_members_as_percent_of_their_mean_size": 13.0}}}, {"quantity": "the mean over cells of a cell's lowest formation energy at charge −1 as H⁻, with the Fermi level at the conduction edge, in eV", "methods_and_checks": ["Plane-wave PAW DFT, in periodic amorphous cells of about 72 metal atoms that a learned potential quenched and r²SCAN relaxed. r²SCAN found the structures, and the hybrids are single points there. DD-PBE0 has 1/ε∞ of exact exchange, and HISS is a double range-separated hybrid. \"HSE06, relaxed\" is no single point, but has each structure converged again in HSE06. The hybrids ran only at each cell's weightiest sites and saddles, of which there are mostly 10 to 25. The film wasn't annealed about the proton. At −1, H may be H⁻ on metal, or a hydroxyl beside two electrons that metals trap, which in In–Ga–Zn oxides is usually the lower. The methods share their cells, so they can agree on a difference that is only the cells' scatter, and the margin is only about one standard error of a difference. A formation energy has the Fermi level at the same method's conduction edge, with the atoms at rest, counts O from ½O₂ and H from ½H₂, and has Kumagai and Oba's correction for a charge's images, as the mean over the cell's converged structures at that charge. The level is the Fermi level at which the lowest forms that were found at the two charges tie, wherever they lie in the cell. It's counted from that edge, so one in the gap is negative. We found no measured thermodynamic level or formation energy of this defect in an amorphous film, so those and their trends with composition are unchecked. r²SCAN and HSE06 make H a shallow donor in crystalline ZnO, In₂O₃ and β-Ga₂O₃, as H or muonium is observed to be, while DD-PBE0 and HISS put its (+1/−1) level 0.3 eV under β-Ga₂O₃'s conduction edge. In dense amorphous InGaZnO₄ each method makes the lowest H⁺ stabler than the lowest H⁻ up to the conduction edge, in all eight cells, and in HSE06 no neutral atom was stable at any of 58 sites, as measured carriers and muons imply. A hydroxyl beside two trapped electrons, which was searched after that check, is stabler than the cell's lowest H⁺ at the edge in one of them in DD-PBE0 and HISS, and in none in r²SCAN or HSE06. With no bar set, H⁻'s filled level there (at the 50 or so sites where it stood out from the valence band) was on average 27% shallower in HSE06 than a measured state that grows with H but may be OH's, and 3 to 6% deeper in HISS and DD-PBE0. Five of hydrogen's harmonic wavenumbers in crystalline ZnO and In₂O₃ were 5.3% from measured ones in r²SCAN (root mean square, with the stretches' anharmonicity taken out), which just misses our bar of 5%. HSE06's gap of amorphous InGaZnO₄ is 21% under measured ones, and DD-PBE0's and HISS's are 8 to 9% over."], "members": [{"member": "In:Ga:Zn = 3:1:1, cooled at 10 K/ps", "note": "8 cells have it, and the standard error is about 0.05.", "r²SCAN": 1.12, "HSE06": 0.97, "DD-PBE0": 0.62, "HISS": 0.53, "HSE06, relaxed": 0.93}, {"member": "In:Ga:Zn = 2:2:1, cooled at 10 K/ps", "note": "8 cells have it, and the standard error is about 0.09.", "r²SCAN": 0.72, "HSE06": 0.58, "DD-PBE0": 0.15, "HISS": 0.17, "HSE06, relaxed": 0.53}], "agreement": {"margin": 0.13, "all methods": {"on_each_member's_sign": {"agree": 2, "disagree": 0}, "on_each_pair's_order": {"agree": 1, "disagree": 0}}, "HSE06 against r²SCAN": {"on_each_member's_sign": {"agree": 2, "disagree": 0}, "on_each_pair's_order": {"agree": 1, "disagree": 0}, "mean_difference": -0.145, "mean_absolute_difference_as_percent_of_the_mean_size": 15.8, "mean_absolute_difference_in_changes_between_members_as_percent_of_their_mean_size": 2.5}, "DD-PBE0 against r²SCAN": {"on_each_member's_sign": {"agree": 2, "disagree": 0}, "on_each_pair's_order": {"agree": 1, "disagree": 0}, "mean_difference": -0.535, "mean_absolute_difference_as_percent_of_the_mean_size": 58.2, "mean_absolute_difference_in_changes_between_members_as_percent_of_their_mean_size": 17.5}, "HISS against r²SCAN": {"on_each_member's_sign": {"agree": 2, "disagree": 0}, "on_each_pair's_order": {"agree": 1, "disagree": 0}, "mean_difference": -0.57, "mean_absolute_difference_as_percent_of_the_mean_size": 62.0, "mean_absolute_difference_in_changes_between_members_as_percent_of_their_mean_size": 10.0}, "HSE06, relaxed against r²SCAN": {"on_each_member's_sign": {"agree": 2, "disagree": 0}, "on_each_pair's_order": {"agree": 1, "disagree": 0}, "mean_difference": -0.19, "mean_absolute_difference_as_percent_of_the_mean_size": 20.7, "mean_absolute_difference_in_changes_between_members_as_percent_of_their_mean_size": 0.0}}}, {"quantity": "the mean over cells of the long-range barrier at charge +1, in eV", "methods_and_checks": ["Plane-wave PAW DFT, in periodic amorphous cells of about 72 metal atoms that a learned potential quenched and r²SCAN relaxed. r²SCAN found the structures, and the hybrids are single points there. DD-PBE0 has 1/ε∞ of exact exchange, and HISS is a double range-separated hybrid. \"HSE06, relaxed\" is no single point, but has each structure converged again in HSE06. The hybrids ran only at each cell's weightiest sites and saddles, of which there are mostly 10 to 25. The film wasn't annealed about the proton. At −1, H may be H⁻ on metal, or a hydroxyl beside two electrons that metals trap, which in In–Ga–Zn oxides is usually the lower. The methods share their cells, so they can agree on a difference that is only the cells' scatter, and the margin is only about one standard error of a difference. D is the diffusivity of one defect of charge +1 on a cell's network of hops, and the barrier is that of the lowest way across it. D at the edge is for the Fermi level at the conduction edge, if the proton freely becomes the cell's lowest hydride or, where that was searched, its lowest hydroxyl beside two trapped electrons, which are assumed not to move. It counts H's own three modes in each. A hydride can in fact hop, which may raise it by several decades where the (+1/−1) level is in the gap, while a lower form at −1 would lower it. For H⁺ in crystalline In₂O₃, HSE06's diffusivity at 450 °C was 6 times the measured one, within our bar of 30 times, but its activation energy was 44% (0.21 eV) too high, which misses our bar of 25%. In amorphous InGaZnO₄, HSE06's diffusivity (a geometric mean of eight cells) was off from four measured ones by a factor of 12 (from the logarithms' root mean square), within the bar of 30, being about 12 times too low at 100 °C and 19 times too high at 400. Its activation energy was 54% (0.44 eV) over the slope through those four, which misses the bar of 25%, and the other methods' were 46 to 68% over. The search was widened after the first comparison, in which HSE06 had a factor of 14 and 61%. The four are from one study, by way of a later paper's figure, of films rich in H whose ratio we took to be 1:1:1, and don't lie on one line: deuterium's slope up to 200 °C is 0.89 eV, and H's from 300 °C is 1.29. In crystalline ZnO, where we set no bar as measured slopes disagree, HSE06's diffusivity at 300 °C was about 85 times two measured ones, which traps may lower. Models of films' anneals and transistors' drift that were built on like calculations have missed their tests against measurements."], "members": [{"member": "In:Ga:Zn = 3:1:1, cooled at 10 K/ps", "note": "8 cells have it, and the standard error is about 0.04.", "r²SCAN": 1.31, "HSE06": 1.32, "DD-PBE0": 1.33, "HISS": 1.36, "HSE06, relaxed": 1.32}, {"member": "In:Ga:Zn = 2:2:1, cooled at 10 K/ps", "note": "8 cells have it, and the standard error is about 0.06.", "r²SCAN": 1.26, "HSE06": 1.29, "DD-PBE0": 1.32, "HISS": 1.39, "HSE06, relaxed": 1.29}], "agreement": {"margin": 0.08, "all methods": {"on_each_member's_sign": {"agree": 2, "disagree": 0}, "on_each_pair's_order": {"agree": 0, "disagree": 0, "too_close_to_tell": 1}}, "HSE06 against r²SCAN": {"on_each_member's_sign": {"agree": 2, "disagree": 0}, "on_each_pair's_order": {"agree": 0, "disagree": 0, "too_close_to_tell": 1}, "mean_difference": 0.02, "mean_absolute_difference_as_percent_of_the_mean_size": 1.6, "mean_absolute_difference_in_changes_between_members_as_percent_of_their_mean_size": null}, "DD-PBE0 against r²SCAN": {"on_each_member's_sign": {"agree": 2, "disagree": 0}, "on_each_pair's_order": {"agree": 0, "disagree": 0, "too_close_to_tell": 1}, "mean_difference": 0.04, "mean_absolute_difference_as_percent_of_the_mean_size": 3.1, "mean_absolute_difference_in_changes_between_members_as_percent_of_their_mean_size": null}, "HISS against r²SCAN": {"on_each_member's_sign": {"agree": 2, "disagree": 0}, "on_each_pair's_order": {"agree": 0, "disagree": 0, "too_close_to_tell": 1}, "mean_difference": 0.09, "mean_absolute_difference_as_percent_of_the_mean_size": 7.0, "mean_absolute_difference_in_changes_between_members_as_percent_of_their_mean_size": null}, "HSE06, relaxed against r²SCAN": {"on_each_member's_sign": {"agree": 2, "disagree": 0}, "on_each_pair's_order": {"agree": 0, "disagree": 0, "too_close_to_tell": 1}, "mean_difference": 0.02, "mean_absolute_difference_as_percent_of_the_mean_size": 1.6, "mean_absolute_difference_in_changes_between_members_as_percent_of_their_mean_size": null}}}, {"quantity": "the mean over cells of the formation energy at charge +1 at the top of the lowest way of hops across a cell, with the Fermi level at the conduction edge, in eV", "methods_and_checks": ["Plane-wave PAW DFT, in periodic amorphous cells of about 72 metal atoms that a learned potential quenched and r²SCAN relaxed. r²SCAN found the structures, and the hybrids are single points there. DD-PBE0 has 1/ε∞ of exact exchange, and HISS is a double range-separated hybrid. \"HSE06, relaxed\" is no single point, but has each structure converged again in HSE06. The hybrids ran only at each cell's weightiest sites and saddles, of which there are mostly 10 to 25. The film wasn't annealed about the proton. At −1, H may be H⁻ on metal, or a hydroxyl beside two electrons that metals trap, which in In–Ga–Zn oxides is usually the lower. The methods share their cells, so they can agree on a difference that is only the cells' scatter, and the margin is only about one standard error of a difference. A formation energy has the Fermi level at the same method's conduction edge, with the atoms at rest, counts O from ½O₂ and H from ½H₂, and has Kumagai and Oba's correction for a charge's images, as the mean over the cell's converged structures at that charge. The level is the Fermi level at which the lowest forms that were found at the two charges tie, wherever they lie in the cell. It's counted from that edge, so one in the gap is negative. For H⁺ in crystalline In₂O₃, HSE06's diffusivity at 450 °C was 6 times the measured one, within our bar of 30 times, but its activation energy was 44% (0.21 eV) too high, which misses our bar of 25%. In amorphous InGaZnO₄, HSE06's diffusivity (a geometric mean of eight cells) was off from four measured ones by a factor of 12 (from the logarithms' root mean square), within the bar of 30, being about 12 times too low at 100 °C and 19 times too high at 400. Its activation energy was 54% (0.44 eV) over the slope through those four, which misses the bar of 25%, and the other methods' were 46 to 68% over. The search was widened after the first comparison, in which HSE06 had a factor of 14 and 61%. The four are from one study, by way of a later paper's figure, of films rich in H whose ratio we took to be 1:1:1, and don't lie on one line: deuterium's slope up to 200 °C is 0.89 eV, and H's from 300 °C is 1.29. In crystalline ZnO, where we set no bar as measured slopes disagree, HSE06's diffusivity at 300 °C was about 85 times two measured ones, which traps may lower. Models of films' anneals and transistors' drift that were built on like calculations have missed their tests against measurements."], "members": [{"member": "In:Ga:Zn = 3:1:1, cooled at 10 K/ps", "note": "8 cells have it, and the standard error is about 0.05.", "r²SCAN": -0.18, "HSE06": -0.01, "DD-PBE0": 0.32, "HISS": 0.33, "HSE06, relaxed": 0.03}, {"member": "In:Ga:Zn = 2:2:1, cooled at 10 K/ps", "note": "8 cells have it, and the standard error is about 0.04.", "r²SCAN": 0.01, "HSE06": 0.21, "DD-PBE0": 0.63, "HISS": 0.6, "HSE06, relaxed": 0.25}], "agreement": {"margin": 0.06, "all methods": {"on_each_member's_sign": {"agree": 0, "disagree": 1, "too_close_to_tell": 1}, "on_each_pair's_order": {"agree": 1, "disagree": 0}}, "HSE06 against r²SCAN": {"on_each_member's_sign": {"agree": 0, "disagree": 0, "too_close_to_tell": 2}, "on_each_pair's_order": {"agree": 1, "disagree": 0}, "mean_difference": 0.185, "mean_absolute_difference_as_percent_of_the_mean_size": 194.7, "mean_absolute_difference_in_changes_between_members_as_percent_of_their_mean_size": 15.8}, "DD-PBE0 against r²SCAN": {"on_each_member's_sign": {"agree": 0, "disagree": 1, "too_close_to_tell": 1}, "on_each_pair's_order": {"agree": 1, "disagree": 0}, "mean_difference": 0.56, "mean_absolute_difference_as_percent_of_the_mean_size": 589.5, "mean_absolute_difference_in_changes_between_members_as_percent_of_their_mean_size": 63.2}, "HISS against r²SCAN": {"on_each_member's_sign": {"agree": 0, "disagree": 1, "too_close_to_tell": 1}, "on_each_pair's_order": {"agree": 1, "disagree": 0}, "mean_difference": 0.55, "mean_absolute_difference_as_percent_of_the_mean_size": 578.9, "mean_absolute_difference_in_changes_between_members_as_percent_of_their_mean_size": 42.1}, "HSE06, relaxed against r²SCAN": {"on_each_member's_sign": {"agree": 0, "disagree": 0, "too_close_to_tell": 2}, "on_each_pair's_order": {"agree": 1, "disagree": 0}, "mean_difference": 0.225, "mean_absolute_difference_as_percent_of_the_mean_size": 236.8, "mean_absolute_difference_in_changes_between_members_as_percent_of_their_mean_size": 15.8}}}, {"quantity": "the mean over cells of log10 of D, in cm²/s, at 300 °C", "methods_and_checks": ["Plane-wave PAW DFT, in periodic amorphous cells of about 72 metal atoms that a learned potential quenched and r²SCAN relaxed. r²SCAN found the structures, and the hybrids are single points there. DD-PBE0 has 1/ε∞ of exact exchange, and HISS is a double range-separated hybrid. \"HSE06, relaxed\" is no single point, but has each structure converged again in HSE06. The hybrids ran only at each cell's weightiest sites and saddles, of which there are mostly 10 to 25. The film wasn't annealed about the proton. At −1, H may be H⁻ on metal, or a hydroxyl beside two electrons that metals trap, which in In–Ga–Zn oxides is usually the lower. The methods share their cells, so they can agree on a difference that is only the cells' scatter, and the margin is only about one standard error of a difference. D is the diffusivity of one defect of charge +1 on a cell's network of hops, and the barrier is that of the lowest way across it. D at the edge is for the Fermi level at the conduction edge, if the proton freely becomes the cell's lowest hydride or, where that was searched, its lowest hydroxyl beside two trapped electrons, which are assumed not to move. It counts H's own three modes in each. A hydride can in fact hop, which may raise it by several decades where the (+1/−1) level is in the gap, while a lower form at −1 would lower it. For H⁺ in crystalline In₂O₃, HSE06's diffusivity at 450 °C was 6 times the measured one, within our bar of 30 times, but its activation energy was 44% (0.21 eV) too high, which misses our bar of 25%. In amorphous InGaZnO₄, HSE06's diffusivity (a geometric mean of eight cells) was off from four measured ones by a factor of 12 (from the logarithms' root mean square), within the bar of 30, being about 12 times too low at 100 °C and 19 times too high at 400. Its activation energy was 54% (0.44 eV) over the slope through those four, which misses the bar of 25%, and the other methods' were 46 to 68% over. The search was widened after the first comparison, in which HSE06 had a factor of 14 and 61%. The four are from one study, by way of a later paper's figure, of films rich in H whose ratio we took to be 1:1:1, and don't lie on one line: deuterium's slope up to 200 °C is 0.89 eV, and H's from 300 °C is 1.29. In crystalline ZnO, where we set no bar as measured slopes disagree, HSE06's diffusivity at 300 °C was about 85 times two measured ones, which traps may lower. Models of films' anneals and transistors' drift that were built on like calculations have missed their tests against measurements."], "members": [{"member": "In:Ga:Zn = 3:1:1, cooled at 10 K/ps", "note": "8 cells have it, and the standard error is about 0.3.", "r²SCAN": -12.3, "HSE06": -12.2, "DD-PBE0": -12.3, "HISS": -12.6, "HSE06, relaxed": -12.2}, {"member": "In:Ga:Zn = 2:2:1, cooled at 10 K/ps", "note": "8 cells have it, and the standard error is about 0.4.", "r²SCAN": -11.7, "HSE06": -11.9, "DD-PBE0": -12.0, "HISS": -12.8, "HSE06, relaxed": -11.9}], "agreement": {"margin": 0.54, "all methods": {"on_each_member's_sign": {"agree": 2, "disagree": 0}, "on_each_pair's_order": {"agree": 0, "disagree": 0, "too_close_to_tell": 1}}, "HSE06 against r²SCAN": {"on_each_member's_sign": {"agree": 2, "disagree": 0}, "on_each_pair's_order": {"agree": 0, "disagree": 0, "too_close_to_tell": 1}, "mean_difference": -0.05, "mean_absolute_difference_as_percent_of_the_mean_size": 1.3, "mean_absolute_difference_in_changes_between_members_as_percent_of_their_mean_size": 50.0}, "DD-PBE0 against r²SCAN": {"on_each_member's_sign": {"agree": 2, "disagree": 0}, "on_each_pair's_order": {"agree": 0, "disagree": 0, "too_close_to_tell": 1}, "mean_difference": -0.15, "mean_absolute_difference_as_percent_of_the_mean_size": 1.3, "mean_absolute_difference_in_changes_between_members_as_percent_of_their_mean_size": 50.0}, "HISS against r²SCAN": {"on_each_member's_sign": {"agree": 2, "disagree": 0}, "on_each_pair's_order": {"agree": 0, "disagree": 0, "too_close_to_tell": 1}, "mean_difference": -0.7, "mean_absolute_difference_as_percent_of_the_mean_size": 5.8, "mean_absolute_difference_in_changes_between_members_as_percent_of_their_mean_size": 133.3}, "HSE06, relaxed against r²SCAN": {"on_each_member's_sign": {"agree": 2, "disagree": 0}, "on_each_pair's_order": {"agree": 0, "disagree": 0, "too_close_to_tell": 1}, "mean_difference": -0.05, "mean_absolute_difference_as_percent_of_the_mean_size": 1.3, "mean_absolute_difference_in_changes_between_members_as_percent_of_their_mean_size": 50.0}}}, {"quantity": "the mean over cells of log10 of D at the edge, in cm²/s, at 300 °C", "methods_and_checks": ["Plane-wave PAW DFT, in periodic amorphous cells of about 72 metal atoms that a learned potential quenched and r²SCAN relaxed. r²SCAN found the structures, and the hybrids are single points there. DD-PBE0 has 1/ε∞ of exact exchange, and HISS is a double range-separated hybrid. \"HSE06, relaxed\" is no single point, but has each structure converged again in HSE06. The hybrids ran only at each cell's weightiest sites and saddles, of which there are mostly 10 to 25. The film wasn't annealed about the proton. At −1, H may be H⁻ on metal, or a hydroxyl beside two electrons that metals trap, which in In–Ga–Zn oxides is usually the lower. The methods share their cells, so they can agree on a difference that is only the cells' scatter, and the margin is only about one standard error of a difference. D is the diffusivity of one defect of charge +1 on a cell's network of hops, and the barrier is that of the lowest way across it. D at the edge is for the Fermi level at the conduction edge, if the proton freely becomes the cell's lowest hydride or, where that was searched, its lowest hydroxyl beside two trapped electrons, which are assumed not to move. It counts H's own three modes in each. A hydride can in fact hop, which may raise it by several decades where the (+1/−1) level is in the gap, while a lower form at −1 would lower it. For H⁺ in crystalline In₂O₃, HSE06's diffusivity at 450 °C was 6 times the measured one, within our bar of 30 times, but its activation energy was 44% (0.21 eV) too high, which misses our bar of 25%. In amorphous InGaZnO₄, HSE06's diffusivity (a geometric mean of eight cells) was off from four measured ones by a factor of 12 (from the logarithms' root mean square), within the bar of 30, being about 12 times too low at 100 °C and 19 times too high at 400. Its activation energy was 54% (0.44 eV) over the slope through those four, which misses the bar of 25%, and the other methods' were 46 to 68% over. The search was widened after the first comparison, in which HSE06 had a factor of 14 and 61%. The four are from one study, by way of a later paper's figure, of films rich in H whose ratio we took to be 1:1:1, and don't lie on one line: deuterium's slope up to 200 °C is 0.89 eV, and H's from 300 °C is 1.29. In crystalline ZnO, where we set no bar as measured slopes disagree, HSE06's diffusivity at 300 °C was about 85 times two measured ones, which traps may lower. Models of films' anneals and transistors' drift that were built on like calculations have missed their tests against measurements."], "members": [{"member": "In:Ga:Zn = 3:1:1, cooled at 10 K/ps", "note": "8 cells have it, and the standard error is about 0.3.", "r²SCAN": -12.3, "HSE06": -12.2, "DD-PBE0": -12.3, "HISS": -12.6, "HSE06, relaxed": -12.2}, {"member": "In:Ga:Zn = 2:2:1, cooled at 10 K/ps", "note": "8 cells have it, and the standard error is about 0.5.", "r²SCAN": -11.7, "HSE06": -11.9, "DD-PBE0": -12.6, "HISS": -13.1, "HSE06, relaxed": -11.9}], "agreement": {"margin": 0.71, "all methods": {"on_each_member's_sign": {"agree": 2, "disagree": 0}, "on_each_pair's_order": {"agree": 0, "disagree": 0, "too_close_to_tell": 1}}, "HSE06 against r²SCAN": {"on_each_member's_sign": {"agree": 2, "disagree": 0}, "on_each_pair's_order": {"agree": 0, "disagree": 0, "too_close_to_tell": 1}, "mean_difference": -0.05, "mean_absolute_difference_as_percent_of_the_mean_size": 1.3, "mean_absolute_difference_in_changes_between_members_as_percent_of_their_mean_size": null}, "DD-PBE0 against r²SCAN": {"on_each_member's_sign": {"agree": 2, "disagree": 0}, "on_each_pair's_order": {"agree": 0, "disagree": 0, "too_close_to_tell": 1}, "mean_difference": -0.45, "mean_absolute_difference_as_percent_of_the_mean_size": 3.8, "mean_absolute_difference_in_changes_between_members_as_percent_of_their_mean_size": null}, "HISS against r²SCAN": {"on_each_member's_sign": {"agree": 2, "disagree": 0}, "on_each_pair's_order": {"agree": 0, "disagree": 0, "too_close_to_tell": 1}, "mean_difference": -0.85, "mean_absolute_difference_as_percent_of_the_mean_size": 7.1, "mean_absolute_difference_in_changes_between_members_as_percent_of_their_mean_size": null}, "HSE06, relaxed against r²SCAN": {"on_each_member's_sign": {"agree": 2, "disagree": 0}, "on_each_pair's_order": {"agree": 0, "disagree": 0, "too_close_to_tell": 1}, "mean_difference": -0.05, "mean_absolute_difference_as_percent_of_the_mean_size": 1.3, "mean_absolute_difference_in_changes_between_members_as_percent_of_their_mean_size": null}}}]}